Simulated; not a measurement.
{"formula": "SrAs", "space_group": "P-62m", "property": "electric field gradients and quadrupole couplings", "method": {"name": "r²SCAN+rVV10", "program": "dft", "known_error": "In our tests on 74 crystals, 83 quadrupole couplings of various elements lay typically 10% from the measured ones, and within 25% four times in five, though small ones can be far off."}, "notes": ["The gradients are for atoms at rest. Vzz is the tensor's principal value of largest size. A coupling is the size of eQVzz/h, for the isotope's tabulated quadrupole moment Q (Stone, IAEA, INDC(NDS)-0833, 2021). A site's number counts its element's sites in the structure's order."], "caution": "The crystal's structure or ground state is in some doubt; see the notes after the results.", "values": {"sites": {"Sr1": {"Vzz_1e21_V_per_m2": -1.63, "asymmetry": 0.06, "isotope": "87Sr", "quadrupole_coupling_size_MHz": 12.0, "highest_NQR_line_MHz": 2.0}, "Sr2": {"Vzz_1e21_V_per_m2": -2.12, "asymmetry": 0.12, "isotope": "87Sr", "quadrupole_coupling_size_MHz": 15.7, "highest_NQR_line_MHz": 2.61}, "As1": {"Vzz_1e21_V_per_m2": 30.6, "asymmetry": 0.0, "Vzz_axis": "along c (towards a neighbouring As)", "isotope": "75As", "quadrupole_coupling_size_MHz": 230, "highest_NQR_line_MHz": 115}, "As2": {"Vzz_1e21_V_per_m2": 33.0, "asymmetry": 0.0, "Vzz_axis": "along c (towards a neighbouring As)", "isotope": "75As", "quadrupole_coupling_size_MHz": 248, "highest_NQR_line_MHz": 124}}}, "structure": {"cell": {"a": 8.27, "c": 6.186}, "sites": [["Sr", "3f", 0.3117, 0, 0], ["Sr", "3g", 0.6461, 0, 0.5], ["As", "2e", 0, 0, 0.2979], ["As", "4h", "1/3", "2/3", 0.2076]], "relaxed_in": "r²SCAN+rVV10", "starting_structure": "a calculated one from the Materials Project"}, "ground_state": {"method": "r²SCAN+rVV10", "program": "dft", "energy_above_hull_meV_per_atom": 0, "magnetic_order": "none"}, "notes_on_the_results": {"notes": ["By Löwdin's projections, As1's p orbital along the axis of Vzz holds 0.94 electrons, and the two across it 1.46 each on average; As2's p orbital along the axis of Vzz holds 0.93 electrons, and the two across it 1.46 each on average. These counts move charge from anions to cations, so they compare only between sites with like neighbours, and to about 0.03 electron. They can explain a change of tens of percent in a gradient, but no smaller one.", "The remaining notes are on the crystal's structure and ground state.", "In r²SCAN+rVV10, a gap as narrow as this crystal's is often half the real one, or less."]}, "run_times": {"this_property": ["r²SCAN+rVV10 single point with electric field gradients (12 atoms, 150 k-points): 29 s on 4 vCPUs (AMD EPYC).", "r²SCAN+rVV10 single point (12 atoms, 150 k-points): 23 s on 4 vCPUs (AMD EPYC).", "Together these used 3.5 vCPU-minutes."]}}